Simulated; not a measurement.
{"material": "amorphous SiO₂/largely crystalline HfO₂ with an oxide layer of 75% Tb and 25% P", "family": "dipole layers between amorphous silica and largely crystalline hafnia", "design": {"dopant": "Tb", "codopant": "P", "share": 25}, "added_cations_1e14_per_cm2": {"P": 1.81, "Tb": 5.44}, "method": "Learned potentials made this structure. NEP89 quenched the two films, and PET-MAD relaxed them, and then, with every mass set to 25 u, melted the middle of the stack at 5000 K, held it at 3200 K for 4.5 ps, cooled it to 1400 K in 9 ps and then to 100 K, and relaxed it. r²SCAN in our DFT code at 500 eV (PAW, Γ point, dipole correction) then relaxed it for up to 12 steps, towards 0.12 eV/Å. Atoms tagged 0 stayed where the potentials put them, and those tagged 2 moved as one body. The undoped stacks' and crystalline oxides' values were calculated beforehand in our DFT code, with the same PAW files. A threshold shift is the vacuum step of a blank, which is the same stack with a layer of HfO₂, less this stack's. The learned potential is poor for open 4f shells, so it melted Y in place of Tb, and only the DFT relaxation tells the two apart. There Tb is trivalent, with its 4f electrons held in the core, so their levels are left out of the gap. In trials with P alone, no chain of bonds joined the silica to the hafnia in 3 of 16 cells. The shift of such a cell is that of two separate faces with the oxide between them, and not of a bonded gate stack.", "check_against_measurements": "This method missed its check: for six elements, differences between mean shifts were 0.32 V off, where 0.25 was allowed and predicting no change gives 0.44. That supports a large change's direction, and not its size. The other quantities are unchecked. No measured shift was compared for P. No measured shift was compared for Tb.", "limits": "There is no silicon channel, gate metal or fixed charge, and the layer was put at the interface by hand. The potentials have no explicit long-range electrostatics. PET-MAD's energies favour large dipoles more than r²SCAN's do, so it probably exaggerates differences between layers. The slab's free faces can set its gap. The melt's height is fixed by an assumed volume for each oxide, which the added thickness mostly repeats.", "note": "This is one small glass. Its step scatters from glass to glass by 0.6 to 1.2 V, depending on the layer, so only the mean of many is a prediction. A state's shares are as our DFT code divides it among the atoms, and another division would give other shares.", "caution": "Some of these results are doubtful; see the notes after them.", "zero_of_the_shifts": "The blank only adds HfO₂ to HfO₂, which should shift nothing, yet its vacuum step lies 0.26 ± 0.05 V from that of the stack with no layer, for an unknown cause. So the zero of these shifts is unsure by about that much, and those from the blank were mostly more negative than the measured ones.", "threshold_shift_of_all_cells_V": {"mean": -0.314, "standard_error": 0.079, "cells": 126, "mean_from_the_stack_with_no_layer": -0.048}, "r2SCAN": {"vacuum_step_hafnia_less_silica_eV": -2.023, "slab_gap_eV": 4.057, "highest_filled_state_shares": {"O": 0.95, "Si": 0.0, "Hf": 0.02, "Tb": 0.02, "P": 0.01}, "lowest_empty_state_shares": {"O": 0.4, "Si": 0.0, "Hf": 0.59, "Tb": 0.01, "P": 0.0}, "threshold_shift_V": 0.608, "largest_force_left_eV_per_angstrom": 0.474, "dopants": {"P": {"effective_coordination_number": 3.96, "oxygen_bond_angstrom": 1.535, "share_of_its_oxygens_on_Si": 0.12, "share_of_its_oxygens_on_Hf": 0.38}, "Tb": {"effective_coordination_number": 5.5, "oxygen_bond_angstrom": 2.274, "share_of_its_oxygens_on_Si": 0.17, "share_of_its_oxygens_on_Hf": 0.72}}, "Si_O_Si_bridges": 44, "oxygens_on_one_Si": 8, "O_O_bonds": 0}, "structure_from_the_learned_potentials": {"cell_angstrom": [10.5, 10.5, 29.0], "elements": "O O O O O Si Si O Si Si Si O Si Si O O O Si O Si Si O O Si Si Si O O O O O Si O O O O O O O O Si O O O Si O O O O O O O O Si O O O Si Si O Si Si Si O Si O Si O O O O O Hf O O O Hf O Hf O O O O O O O Hf O O O Hf Hf O O O O Hf O O O O O O Hf Hf O Hf O Hf O O Hf O O Hf Hf O O Hf O Hf O Hf O Hf O Hf O O Hf O Hf O O Hf O O O O O O O Hf Hf Tb O Tb O O O O O Tb O O O Tb O O O P O O Tb P Tb", "tags": "1010110000001111001011010011000100110011101000010101110010110100101101102112222212121122122122212121111111122221112221122112111222121212212112111111111111111111111111", "positions_angstrom": [[9.412, 7.254, 10.184], [6.463, 9.793, 5.104], [3.691, 8.372, 13.757], [7.145, 3.904, 5.484], [3.89, 6.269, 11.956], [9.239, 0.793, 8.813], [5.062, 9.721, 5.942], [4.737, 3.018, 6.028], [2.286, 0.317, 6.021], [1.471, 7.931, 7.29], [6.609, 5.971, 8.377], [3.157, 4.156, 7.758], [3.336, 9.998, 13.805], [8.488, 6.009, 10.659], [1.082, 8.165, 8.914], [2.756, 3.939, 12.33], [5.326, 6.929, 8.002], [5.747, 4.28, 6.219], [2.121, 10.232, 12.75], [3.699, 2.698, 7.217], [10.407, 8.545, 10.002], [4.594, 3.967, 10.473], [3.79, 0.089, 5.385], [3.456, 4.891, 11.262], [8.681, 3.822, 6.052], [6.807, 9.943, 8.371], [9.663, 9.912, 9.526], [6.696, 0.165, 11.855], [4.597, 8.189, 5.832], [6.177, 4.528, 7.77], [0.676, 4.201, 8.396], [4.078, 2.478, 9.949], [8.748, 3.639, 7.672], [8.982, 10.395, 5.164], [8.259, 5.741, 12.258], [7.005, 6.019, 9.947], [1.889, 9.407, 6.733], [8.011, 6.479, 7.656], [9.73, 2.15, 9.587], [7.606, 0.838, 8.712], [2.14, 4.138, 9.021], [4.516, 2.015, 8.436], [3.671, 4.464, 17.741], [9.978, 0.842, 7.381], [9.97, 1.032, 5.765], [5.452, 10.163, 7.481], [8.366, 7.775, 5.342], [2.446, 2.712, 9.782], [2.732, 6.909, 7.038], [0.317, 8.945, 11.526], [0.962, 0.732, 5.157], [10.22, 0.337, 13.619], [4.51, 1.343, 10.98], [0.62, 9.666, 12.939], [9.45, 2.54, 5.405], [2.49, 1.681, 6.895], [5.176, 8.486, 11.655], [7.912, 9.303, 5.682], [6.657, 9.105, 11.408], [6.762, 9.095, 9.755], [9.066, 6.73, 6.396], [4.612, 7.456, 12.762], [4.341, 6.862, 6.693], [4.889, 5.607, 5.788], [5.487, 1.174, 12.282], [9.337, 5.275, 5.714], [9.728, 3.658, 8.953], [7.672, 8.291, 12.381], [0.046, 7.358, 6.726], [2.405, 5.331, 10.07], [9.194, 4.6, 10.166], [7.828, 9.237, 7.316], [9.607, 9.385, 22.356], [1.85, 5.838, 19.484], [10.041, 3.727, 13.996], [0.22, 0.635, 22.077], [6.939, 7.635, 23.447], [5.787, 2.385, 23.887], [4.348, 2.383, 22.367], [2.979, 9.377, 23.829], [0.082, 0.904, 18.872], [0.535, 5.886, 23.892], [9.506, 5.944, 20.001], [5.788, 5.888, 23.887], [1.574, 3.05, 19.237], [3.931, 2.354, 20.258], [6.94, 4.136, 23.452], [2.978, 5.88, 23.84], [6.925, 7.248, 16.133], [0.221, 4.133, 22.08], [9.605, 2.385, 22.359], [3.197, 7.482, 19.727], [2.942, 0.634, 21.882], [5.468, 4.133, 22.071], [2.979, 2.376, 23.846], [1.621, 8.278, 18.742], [9.606, 5.885, 22.355], [4.32, 9.209, 20.279], [0.536, 2.382, 23.896], [9.173, 7.8, 17.973], [4.303, 5.822, 20.257], [5.431, 4.106, 16.104], [7.715, 4.999, 14.739], [9.292, 0.858, 15.362], [9.319, 4.309, 15.745], [3.299, 0.042, 18.318], [0.404, 6.645, 18.286], [5.469, 7.631, 22.061], [4.35, 5.881, 22.366], [2.945, 7.621, 21.881], [8.226, 2.389, 23.824], [8.28, 7.698, 19.779], [8.443, 0.579, 17.374], [0.188, 4.953, 17.188], [1.688, 7.63, 23.466], [1.686, 4.13, 23.472], [8.195, 4.135, 21.868], [9.441, 9.376, 20.31], [7.639, 6.971, 14.0], [8.195, 0.639, 21.867], [6.936, 0.636, 23.45], [6.185, 3.92, 18.784], [8.579, 0.525, 19.495], [8.227, 9.386, 23.817], [10.393, 2.806, 18.263], [9.08, 2.587, 20.006], [5.264, 10.386, 18.862], [2.943, 4.123, 21.888], [0.537, 9.383, 23.894], [4.352, 9.382, 22.358], [5.754, 9.928, 17.004], [1.688, 0.631, 23.468], [10.442, 2.347, 16.311], [0.223, 7.636, 22.072], [7.816, 4.367, 19.664], [5.788, 9.385, 23.88], [8.227, 5.889, 23.819], [7.12, 9.233, 19.092], [8.198, 7.633, 21.865], [4.194, 7.514, 17.966], [7.005, 6.25, 19.283], [5.466, 0.635, 22.065], [7.536, 8.966, 16.899], [3.194, 4.155, 19.732], [7.916, 3.624, 13.071], [6.159, 2.541, 12.738], [6.739, 2.339, 17.178], [4.545, 2.102, 17.219], [8.517, 3.762, 17.733], [9.678, 6.547, 15.005], [1.103, 7.511, 16.321], [4.588, 0.443, 13.424], [5.64, 5.896, 17.568], [8.013, 2.336, 15.159], [1.542, 6.073, 14.312], [3.02, 3.321, 15.62], [2.121, 0.934, 19.808], [5.746, 6.769, 13.673], [2.774, 10.28, 15.263], [8.4, 9.532, 15.248], [4.126, 3.44, 16.628], [0.57, 8.404, 14.052], [6.655, 1.274, 19.206], [2.881, 8.986, 16.884], [0.619, 7.113, 14.898], [1.709, 3.909, 14.061]]}, "structure_after_r2SCAN": {"cell_angstrom": [10.5, 10.5, 29.0], "elements": "O O O O O Si Si O Si Si Si O Si Si O O O Si O Si Si O O Si Si Si O O O O O Si O O O O O O O O Si O O O Si O O O O O O O O Si O O O Si Si O Si Si Si O Si O Si O O O O O Hf O O O Hf O Hf O O O O O O O Hf O O O Hf Hf O O O O Hf O O O O O O Hf Hf O Hf O Hf O O Hf O O Hf Hf O O Hf O Hf O Hf O Hf O Hf O O Hf O Hf O O Hf O O O O O O O Hf Hf Tb O Tb O O O O O Tb O O O Tb O O O P O O Tb P Tb", "tags": "1010110000001111001011010011000100110011101000010101110010110100101101102112222212121122122122212121111111122221112221122112111222121212212112111111111111111111111111", "positions_angstrom": [[9.404, 7.238, 10.033], [6.463, 9.793, 5.104], [4.14, 8.293, 13.972], [7.145, 3.904, 5.484], [4.008, 6.237, 12.029], [9.253, 0.782, 8.818], [5.062, 9.721, 5.942], [4.737, 3.018, 6.028], [2.286, 0.317, 6.021], [1.471, 7.931, 7.29], [6.609, 5.971, 8.377], [3.157, 4.156, 7.758], [3.62, 9.879, 13.663], [8.534, 6.0, 10.597], [1.13, 8.149, 8.88], [2.877, 3.883, 12.258], [5.326, 6.929, 8.002], [5.747, 4.28, 6.219], [2.627, 9.749, 12.378], [3.699, 2.698, 7.217], [10.421, 8.498, 9.902], [4.642, 3.984, 10.401], [3.79, 0.089, 5.385], [3.543, 4.903, 11.243], [8.681, 3.822, 6.052], [6.807, 9.943, 8.371], [9.692, 9.9, 9.528], [6.727, 0.201, 11.659], [4.597, 8.189, 5.832], [6.177, 4.528, 7.77], [0.676, 4.201, 8.396], [4.077, 2.497, 9.936], [8.748, 3.639, 7.672], [8.982, 10.395, 5.164], [8.446, 5.836, 12.222], [7.019, 5.998, 9.951], [1.889, 9.407, 6.733], [8.011, 6.479, 7.656], [9.756, 2.136, 9.58], [7.618, 0.819, 8.744], [2.145, 4.164, 9.022], [4.516, 2.015, 8.436], [4.151, 4.374, 17.042], [9.978, 0.842, 7.381], [9.97, 1.032, 5.765], [5.452, 10.163, 7.481], [8.366, 7.775, 5.342], [2.445, 2.737, 9.779], [2.732, 6.909, 7.038], [0.47, 8.744, 11.386], [0.962, 0.732, 5.157], [10.844, 0.143, 13.338], [4.444, 1.335, 10.969], [1.095, 9.361, 12.699], [9.45, 2.54, 5.405], [2.49, 1.681, 6.895], [5.288, 8.451, 11.708], [7.912, 9.303, 5.682], [6.706, 9.129, 11.31], [6.733, 9.021, 9.686], [9.066, 6.73, 6.396], [4.887, 7.34, 12.805], [4.341, 6.862, 6.693], [4.889, 5.607, 5.788], [5.546, 1.194, 12.162], [9.337, 5.275, 5.714], [9.737, 3.64, 8.941], [7.831, 8.413, 12.22], [0.046, 7.358, 6.726], [2.457, 5.354, 10.077], [9.206, 4.58, 10.145], [7.828, 9.237, 7.316], [10.271, 9.102, 21.766], [2.567, 5.558, 18.959], [10.006, 3.704, 13.675], [0.884, 0.353, 21.487], [7.602, 7.352, 22.857], [6.451, 2.102, 23.296], [5.012, 2.1, 21.777], [3.643, 9.094, 23.239], [0.671, 0.681, 18.238], [1.199, 5.603, 23.302], [10.154, 5.824, 19.532], [6.452, 5.606, 23.296], [2.288, 2.77, 18.627], [4.668, 1.949, 19.641], [7.603, 3.853, 22.862], [3.642, 5.597, 23.25], [7.223, 7.4, 15.74], [0.884, 3.851, 21.49], [10.268, 2.103, 21.769], [3.924, 7.202, 19.139], [3.606, 0.351, 21.291], [6.131, 3.85, 21.48], [3.643, 2.093, 23.255], [2.273, 8.065, 18.357], [10.27, 5.603, 21.765], [4.996, 8.955, 19.719], [1.199, 2.1, 23.306], [9.646, 7.656, 17.482], [4.993, 5.529, 19.695], [5.779, 3.668, 15.379], [7.922, 4.99, 14.989], [9.685, 0.675, 14.902], [9.722, 4.401, 15.492], [3.899, -0.252, 17.834], [0.992, 6.436, 18.045], [6.133, 7.349, 21.471], [5.014, 5.599, 21.776], [3.609, 7.338, 21.291], [8.89, 2.106, 23.234], [8.73, 7.459, 19.223], [9.05, 0.351, 16.859], [0.66, 4.744, 16.979], [2.351, 7.348, 22.876], [2.35, 3.848, 22.882], [8.859, 3.852, 21.277], [10.055, 9.092, 19.73], [8.023, 7.208, 13.822], [8.859, 0.357, 21.277], [7.6, 0.353, 22.86], [6.487, 3.689, 18.186], [9.237, 0.321, 19.005], [8.89, 9.103, 23.227], [11.013, 2.646, 17.745], [9.812, 2.358, 19.5], [5.79, 10.475, 18.583], [3.607, 3.84, 21.298], [1.2, 9.1, 23.303], [5.016, 9.099, 21.768], [6.45, 10.251, 16.688], [2.352, 0.348, 22.878], [10.847, 2.267, 15.737], [0.887, 7.353, 21.482], [8.162, 3.957, 19.08], [6.451, 9.102, 23.29], [8.891, 5.606, 23.229], [7.625, 9.128, 18.71], [8.861, 7.35, 21.275], [4.807, 7.221, 17.349], [7.665, 5.87, 18.61], [6.129, 0.352, 21.475], [8.057, 8.956, 16.554], [3.985, 3.841, 19.063], [7.798, 3.754, 13.121], [6.18, 2.577, 12.54], [7.111, 1.976, 16.576], [4.876, 1.948, 16.887], [8.959, 3.441, 17.272], [9.973, 6.485, 14.8], [1.572, 7.244, 16.003], [4.806, 0.426, 13.399], [6.257, 5.604, 16.739], [8.208, 1.873, 14.585], [1.651, 5.511, 14.204], [3.3, 2.927, 15.187], [2.632, 0.616, 19.257], [6.127, 6.618, 13.519], [2.771, 10.233, 14.964], [8.89, 9.216, 14.756], [4.478, 3.175, 16.067], [1.109, 8.011, 13.703], [7.399, 1.274, 18.797], [3.383, 8.707, 16.393], [0.996, 6.797, 14.641], [1.689, 3.215, 13.775]]}, "notes_on_the_results": {"known_limit": "Where our DFT code holds a lanthanide's 4f shell in the core, it uses pslibrary's PAW files with an added f projector. That projector was set by agreement with VASP, so a repeat in VASP isn't wholly independent. "}, "run_times": ["melt and quench of 2 cells with the learned potential PET-MAD, 64 runs (166 atoms): 2,420 to 5,360 s each on 4 vCPUs (AMD EPYC, Intel Xeon).", "r²SCAN relaxation in our DFT code, 128 runs (166 atoms): 146 to 1,028 s each on 16 vCPUs (AMD EPYC, Intel Xeon).", "HSE06 single point in our DFT code, 4 runs (166 atoms): 544 to 955 s each on 16 vCPUs (AMD EPYC, Intel Xeon)."]}